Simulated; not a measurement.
{"layers_of": "EtCp", "formula": "C7H9", "series": "Only the coverage changes.", "abbreviations": {"EtCp": "ethylcyclopentadienyl, C7H9"}, "face": "CoSi₂(111)", "about": "Part of a network of reactions for the thermal atomic layer deposition of CoSi2 on itself. The slab was cut from the crystal at rev-vdW-DF2's lattice (a = 5.349 Å), and is 10.7 Å thick, with its lowest 50% of atoms held and Si outermost. In rev-vdW-DF2 it had the lowest surface energy of 18 endings of 9 low-index faces that aren't polar, each in its smallest cell, at chemical potentials midway between those of the film's equilibria with its two neighbouring solids. In rev-vdW-DF2's tests of this slab with Cl, CO and an adatom, a finer k-mesh than the energies' moved an energy of adsorption by up to 0.02 eV (1.6%), a wider cell (where the site was the same) by 0.01 eV (1.2%), and more held layers by 0.09 eV (7.5%), where the percentages are of those energies' mean size.", "method": "Plane-wave PAW DFT in our DFT code. rev-vdW-DF2 made the structures and vibrations, from starts that learned potentials proposed, and r²SCAN+rVV10, optB88-vdW and RPBE are single points on those structures. optB88-vdW is close kin to rev-vdW-DF2, so their agreement shows little. RPBE has no dispersion, so it binds large fragments too weakly, to the slab and to each other. A star marks what is adsorbed. Energies are electronic, with no zero-point energy unless they say so. PET-MAD ran with D3 dispersion. The slab is Co36Si72, with its lowest 54 atoms held, in a cell of 1.12 nm² by 32.5 Å, with a dipole correction. Its k-mesh is 2×2 shifted for structures and 3×3 shifted for energies, which are extrapolated from a Gaussian smearing of 0.2 eV. Each energy had a search for lower electronic states. rev-vdW-DF2's also tested for a magnet, and the other methods have spin only where it found one. Each layer is the lowest that was found with every copy whole and touching the slab, and with no atom of the slab over about 1.8 Å from its site. It has to repeat with the cell, so an order that doesn't fit is missed. Copies may not come within bonding distance, of about 1.25 single bonds, except by metal, Si or B atoms, or as bare P. Nothing here tests a layer against breaking up, or against a compound of the film. The cell holds only a few copies, and some counts can't pack evenly in it. So where the binding jumps, and by how much, depends on the cell as well as on the ligand. ", "known_errors": ["Against 9 binding energies of H, O and small molecules on Ru, Rh and Ir, derived from measurements, the mean absolute error was 0.33 eV (29% of the mean size) in rev-vdW-DF2, 0.49 (43%) in r²SCAN+rVV10, 0.33 (29%) in optB88-vdW and 0.29 (25%) in RPBE. In rev-vdW-DF2, all of them were too strong. RPBE's error is mostly that of NH₃ and two alkanes, which it binds too weakly or not at all. In rev-vdW-DF2, 7 differences between them of over 0.2 eV (0.61 on average) were 25% off, and 100% had the right sign. So rev-vdW-DF2 missed our pass mark (0.2 eV and 25%, with differences under 50% off and 85% right in sign). Trends between faces are barely tested. No measured case had a halogen, a precursor or a large ligand, or was on Mo or a compound.", "Against the 7 densest layers seen in vacuum on Ru and Rh, the mean absolute error was 0.10 of a layer (17% of the mean size) in rev-vdW-DF2, 0.14 (23%) in r²SCAN+rVV10, 0.10 (17%) in optB88-vdW and 0.08 (14%) in RPBE. Ours end where one more molecule binds by under 30 kT, partly at assumed temperatures, and Cl's and Br's were 56% and 31% too dense in rev-vdW-DF2, though slow sticking may limit the measured ones. Against 2 measured falls of binding with coverage on Ru, the mean absolute error was 0.18 eV (41% of the mean size) in rev-vdW-DF2, 0.15 (34%) in r²SCAN+rVV10, 0.18 (40%) in optB88-vdW and 0.07 (16%) in RPBE. So rev-vdW-DF2 met our pass mark (20% in the layers, and 0.2 eV and 50% in the falls). No measured case was of a large ligand, or on Mo or a compound.", "For 42 random fragments and faces, a search twice as long from another seed differed by 0.010 eV a copy on average over 216 counts (4% of their mean change with coverage), and 0.24 at worst, where no atom of the slab had moved by over 0.8 Å. Where one had, it was 0.037 eV a copy on average over 69 counts (11% of their mean change with coverage), and 0.23 at worst.", "In 54 random cases with no spin in the narrower cells, VASP's r²SCAN+rVV10 gave the changes in a copy's mean energy with coverage within 0.011 eV of this program's on average (2.4% of their mean size), and 0.05 eV at worst."], "search": "At each count the learned potential PET-MAD began 48 to 128 relaxations, of ordered and random arrangements and of changes to the lowest. Another learned potential also ranked the lowest, with short anneals. DFT relaxed up to 5 of each count, and a lower one may exist.", "reaction": "7 CH4(g) → (EtCp)* + 9.5 H2(g)", "how_to_read": "A further copy's energy is the mean for those added since the row before. Structures have z from the clean slab's highest atom, and leave out H. Distances between copies leave out H.", "clean_face_in_rev-vdW-DF2": {"sides_Å": [[11.35, 0.0], [-5.67, 9.83]], "repeats_of_its_smallest_cell": 9, "work_function_eV": 5.15, "highest_atoms_Å": "Si 0.03 2.17 -1.44; Si -1.86 5.44 -1.44; Si -3.75 8.72 -1.44; Si 3.81 2.17 -1.44; Si 1.92 5.44 -1.44; Si 0.03 8.72 -1.44; Si 7.59 2.17 -1.44; Si 5.70 5.44 -1.44; Si 3.81 8.72 -1.44; Co 1.92 1.08 -0.68; Co 0.03 4.35 -0.68; Co -1.86 7.63 -0.68; Co 5.70 1.08 -0.68; Co 3.81 4.35 -0.68; Co 1.92 7.63 -0.68; Co 9.48 1.08 -0.68; Co 7.59 4.35 -0.68; Co 5.70 7.63 -0.68; Si 11.37 -0.01 0.00; Si 9.48 3.26 0.00; Si 7.59 6.54 0.00; Si 3.80 -0.01 0.00; Si 1.91 3.26 0.00; Si 0.02 6.54 0.00; Si 7.59 -0.01 0.00; Si 5.70 3.26 0.00; Si 3.80 6.54 0.00"}, "layers": [{"copies": 1, "per_nm²": 0.9, "each_further_copy_eV": {"rev-vdW-DF2": 6.31, "r²SCAN+rVV10": 6.96, "optB88-vdW": 6.36, "RPBE": 8.43, "range": "2.12 eV, 30% of their mean size (0.65 eV without RPBE)", "signs": "agree"}, "in_rev-vdW-DF2": {"copies_by_their_bonds": {"C to 1 Co and 1 Si (×2); C to 1 Si": 1}, "bonds_to_the_slab_Å": {"C–Co": "2.11 to 2.31", "C–Si": "1.98 to 2.39"}, "mean_bader_charge_e": -0.69, "work_function_eV": 4.34, "largest_move_of_a_slab_atom_Å": 0.3, "structure_Å": "C 1.97 3.04 3.69; C 1.66 1.65 3.14; C 0.30 1.49 2.54; C -0.18 0.21 2.00; C -1.62 0.45 1.61; C -1.88 1.87 1.79; C -0.67 2.44 2.41"}}, {"copies": 2, "per_nm²": 1.8, "each_further_copy_eV": {"rev-vdW-DF2": 6.48, "r²SCAN+rVV10": 7.21, "optB88-vdW": 6.46, "RPBE": 8.84, "range": "2.38 eV, 33% of their mean size (0.75 eV without RPBE)", "signs": "agree"}, "mean_of_all_copies_eV": {"rev-vdW-DF2": 6.4, "r²SCAN+rVV10": 7.08, "optB88-vdW": 6.41, "RPBE": 8.63}, "in_rev-vdW-DF2": {"copies_by_their_bonds": {"C to 1 Co and 1 Si (×2); C to 1 Si": 1, "C to 1 Co; C to 1 Co and 1 Si; C to 1 Si": 1}, "bonds_to_the_slab_Å": {"C–Co": "2.08 to 2.35", "C–Si": "1.97 to 2.42"}, "to_the_nearest_other_copy_Å": "3.65", "mean_bader_charge_e": -0.73, "work_function_eV": 3.91, "largest_move_of_a_slab_atom_Å": 0.33, "structure_Å": "C 1.90 3.05 3.69; C 1.58 1.66 3.15; C 0.22 1.50 2.56; C -0.26 0.23 2.00; C -1.68 0.47 1.59; C -1.94 1.90 1.75; C -0.75 2.46 2.40; C 0.65 10.61 3.84; C -0.65 10.27 3.13; C -0.70 8.90 2.54; C -1.89 8.33 1.89; C -1.62 6.93 1.63; C -0.18 6.69 1.96; C 0.28 7.95 2.55"}}, {"copies": 3, "per_nm²": 2.7, "each_further_copy_eV": {"rev-vdW-DF2": 6.45, "r²SCAN+rVV10": 7.16, "optB88-vdW": 6.42, "RPBE": 8.93, "range": "2.51 eV, 35% of their mean size (0.74 eV without RPBE)", "signs": "agree"}, "mean_of_all_copies_eV": {"rev-vdW-DF2": 6.42, "r²SCAN+rVV10": 7.11, "optB88-vdW": 6.41, "RPBE": 8.73}, "in_rev-vdW-DF2": {"copies_by_their_bonds": {"C to 1 Co and 1 Si (×2); C to 1 Si": 3}, "bonds_to_the_slab_Å": {"C–Co": "2.07 to 2.28", "C–Si": "1.98 to 2.40"}, "to_the_nearest_other_copy_Å": "3.49", "mean_bader_charge_e": -0.8, "work_function_eV": 3.58, "largest_move_of_a_slab_atom_Å": 0.28, "structure_Å": "C 2.25 3.66 4.07; C 3.26 4.52 3.32; C 2.68 5.71 2.63; C 1.36 6.03 2.47; C 1.21 7.30 1.75; C 2.57 7.81 1.55; C 3.52 6.74 2.00; C 7.93 0.38 4.07; C 8.94 1.25 3.32; C 8.35 2.44 2.63; C 7.03 2.75 2.47; C 6.89 4.03 1.75; C 8.24 4.54 1.55; C 9.20 3.46 1.99; C -3.42 6.93 4.07; C -2.41 7.80 3.32; C -3.00 8.99 2.63; C -4.31 9.31 2.47; C -4.46 10.58 1.75; C -3.11 11.09 1.55; C -2.15 10.01 1.99"}}, {"copies": 4, "per_nm²": 3.6, "each_further_copy_eV": {"rev-vdW-DF2": 7.32, "r²SCAN+rVV10": 8.37, "optB88-vdW": 6.93, "RPBE": 9.39, "range": "2.46 eV, 31% of their mean size (1.44 eV without RPBE)", "signs": "agree"}, "mean_of_all_copies_eV": {"rev-vdW-DF2": 6.64, "r²SCAN+rVV10": 7.42, "optB88-vdW": 6.54, "RPBE": 8.9}, "in_rev-vdW-DF2": {"copies_by_their_bonds": {"C to 1 Si": 2, "C to 1 Co and 1 Si (×2); C to 1 Si": 1, "C to 1 Co and 1 Si; C to 1 Si (×2)": 1}, "bonds_to_the_slab_Å": {"C–Co": "2.04 to 2.31", "C–Si": "1.97 to 2.36"}, "to_the_nearest_other_copy_Å": "3.20 to 3.47", "mean_bader_charge_e": -0.84, "work_function_eV": 3.87, "largest_move_of_a_slab_atom_Å": 0.35, "structure_Å": "C -0.48 6.50 5.59; C -0.62 5.83 4.22; C -1.72 6.41 3.38; C -2.68 5.72 2.68; C -3.60 6.67 2.02; C -3.09 8.00 2.43; C -1.98 7.83 3.21; C 6.38 1.92 6.07; C 7.54 1.84 5.07; C 7.30 0.82 4.00; C 7.62 -0.60 4.10; C 7.29 -1.22 2.93; C 6.72 -0.23 1.99; C 6.75 1.03 2.76; C 1.89 2.76 4.24; C 1.72 1.57 3.30; C 0.41 1.52 2.58; C -0.15 0.27 2.03; C -1.56 0.59 1.62; C -1.72 2.05 1.74; C -0.47 2.54 2.36; C 5.64 6.39 4.91; C 4.60 6.62 3.82; C 4.44 5.51 2.83; C 5.14 4.35 2.76; C 4.63 3.44 1.72; C 3.32 4.10 1.27; C 3.39 5.55 1.77"}}, {"copies": 5, "per_nm²": 4.5, "mean_of_all_copies_eV": {"rev-vdW-DF2": 6.81, "r²SCAN+rVV10": 7.56, "optB88-vdW": 6.7, "RPBE": 9.23}, "in_rev-vdW-DF2": {"copies_by_their_bonds": {"C to 1 Si": 3, "C to 1 Si (×3)": 1, "C to 1 Co; C to 1 Si (×2)": 1}, "bonds_to_the_slab_Å": {"C–Co": "2.04", "C–Si": "1.92 to 2.01"}, "to_the_nearest_other_copy_Å": "3.07 to 3.17", "mean_bader_charge_e": -0.95, "work_function_eV": 3.92, "largest_move_of_a_slab_atom_Å": 1.05, "structure_Å": "C 2.15 8.43 5.34; C 3.66 8.35 5.13; C 4.07 7.61 3.89; C 5.23 6.73 3.79; C 5.23 6.12 2.58; C 4.09 6.61 1.78; C 3.42 7.57 2.69; C 2.84 3.85 6.67; C 3.39 4.52 5.40; C 3.00 3.85 4.12; C 3.27 2.45 3.80; C 2.79 2.17 2.57; C 2.15 3.38 1.98; C 2.34 4.40 3.06; C 10.73 3.08 5.16; C 11.42 1.73 5.34; C 11.67 0.96 4.07; C 12.65 -0.10 4.00; C 12.65 -0.64 2.76; C 11.61 0.02 1.93; C 11.07 1.07 2.85; C 6.97 2.65 5.32; C 7.00 3.36 3.96; C 6.89 2.40 2.80; C 7.56 1.23 2.68; C 7.01 0.38 1.60; C 5.57 0.98 1.46; C 5.83 2.50 1.72; C -1.48 7.63 4.60; C -1.07 7.66 3.12; C -1.55 6.43 2.41; C -0.87 5.26 2.34; C -1.68 4.17 1.73; C -3.00 4.84 1.37; C -2.90 6.30 1.79"}}, {"copies": 6, "per_nm²": 5.4, "mean_of_all_copies_eV": {"rev-vdW-DF2": 7.42, "r²SCAN+rVV10": 8.23, "optB88-vdW": 7.28, "RPBE": 9.94}, "in_rev-vdW-DF2": {"copies_by_their_bonds": {"C to 1 Si": 3, "C to 1 Co and 1 Si; H to 1 Co": 1, "C to 1 Co and 1 Si; C to 1 Si (×2)": 1, "C to 1 Co and 1 Si; C to 1 Si": 1}, "bonds_to_the_slab_Å": {"C–Co": "2.04 to 2.35", "C–Si": "1.95 to 2.34", "H–Co": "1.71"}, "to_the_nearest_other_copy_Å": "2.87 to 3.06", "mean_bader_charge_e": -0.71, "work_function_eV": 3.76, "largest_move_of_a_slab_atom_Å": 0.35, "structure_Å": "C 2.17 6.31 5.71; C 3.50 5.69 5.31; C 3.89 5.84 3.87; C 5.26 5.98 3.45; C 5.35 5.76 2.11; C 4.00 5.58 1.55; C 3.12 5.68 2.75; C 0.86 2.01 6.79; C 1.26 3.30 6.06; C 1.65 3.06 4.62; C 2.67 2.11 4.25; C 2.64 1.92 2.90; C 1.57 2.76 2.29; C 1.06 3.53 3.48; C 8.76 -0.08 6.00; C 10.03 -0.83 5.60; C 10.56 -0.66 4.20; C 11.97 -0.39 4.01; C 12.28 -0.44 2.70; C 11.07 -0.74 1.92; C 9.98 -0.81 2.95; C 6.34 2.43 5.61; C 5.90 2.97 4.26; C 6.20 2.12 3.07; C 6.97 1.01 2.99; C 6.72 0.23 1.75; C 5.41 0.87 1.23; C 5.42 2.29 1.81; C 4.75 -1.25 5.78; C 4.34 -0.81 4.37; C 4.58 -1.83 3.30; C 5.76 -2.51 3.03; C 5.56 -3.44 1.95; C 4.14 -3.29 1.57; C 3.59 -2.29 2.40; C -2.03 5.06 6.47; C -2.89 5.15 5.21; C -2.50 4.23 4.08; C -1.74 2.99 4.18; C -1.67 2.40 2.96; C -2.43 3.20 1.98; C -2.92 4.35 2.79"}}], "denser_layers": "The search stopped once further copies bound over 3.5 eV more weakly than a lone one on PET-MAD. Beyond 5 in the cell further copies bind over 3.5 eV more weakly than a lone one in rev-vdW-DF2, so those rows are forced packings. A real layer may saturate well before that, or take up more by rebuilding the face further.", "whether_the_methods_agree_on_further_copies": {"margin_eV": 0.05, "on_each_member's_sign": {"agree": 4, "disagree": 0}, "on_each_pair's_order": {"agree": 5, "disagree": 0, "too_close_to_tell": 1}}, "doubts": ["Some of these results are doubtful; see the notes after them."], "notes_on_the_results": {"doubts": ["With 5 in the cell, atoms of the slab move by up to 1.1 Å, which the listed structures don't show. So those energies include a lifting of atoms or a rebuilding of the face, which wasn't searched for itself. They can lie several eV a cell above the lowest, so no further copy's energy is listed between such a row and the next.", "With 5 in the cell, the slab's top atoms have slid sideways together, by up to 0.7 Å. Whether a thicker slab would do so wasn't tested."]}, "run_times": ["a search for a fragment's layers with the learned potential PET-MAD (220 atoms): 6,635 s on 16 vCPUs (AMD EPYC).", "anneals by molecular dynamics, and relaxations with a learned potential, and not DFT, 6 runs (124 to 204 atoms): 107 to 161 s each on one shared H100.", "relaxations with a learned potential, and not DFT, 6 runs (124 to 204 atoms): 2 to 4 s each on one shared H100.", "rev-vdW-DF2 relaxation of a slab in our DFT code, 27 runs (108 to 204 atoms): 32 to 1,704 s each on 16 vCPUs (AMD EPYC, Intel Xeon).", "rev-vdW-DF2 single point on a slab in our DFT code, with a search for lower electronic states, 7 runs (108 to 188 atoms): 34 to 983 s each on 16 vCPUs (AMD EPYC, Intel Xeon).", "r²SCAN+rVV10 single point on a slab in our DFT code, with a search for lower electronic states, 6 runs (108 to 188 atoms): 194 to 405 s each on 16 vCPUs (AMD EPYC, Intel Xeon).", "optB88-vdW single point on a slab in our DFT code, with a search for lower electronic states, 6 runs (108 to 188 atoms): 61 to 459 s each on 16 vCPUs (AMD EPYC, Intel Xeon).", "RPBE single point on a slab in our DFT code, with a search for lower electronic states, 6 runs (108 to 188 atoms): 46 to 172 s each on 16 vCPUs (AMD EPYC, Intel Xeon).", "rev-vdW-DF2 single point on a slab in our DFT code, with a search for lower electronic states (204 atoms): 1,047 s on 32 vCPUs (Intel Xeon).", "r²SCAN+rVV10 single point on a slab in our DFT code, with a search for lower electronic states (204 atoms): 562 s on 32 vCPUs (Intel Xeon).", "optB88-vdW single point on a slab in our DFT code, with a search for lower electronic states (204 atoms): 48 s on 32 vCPUs (AMD EPYC).", "RPBE single point on a slab in our DFT code, with a search for lower electronic states (204 atoms): 32 s on 32 vCPUs (AMD EPYC)."]}